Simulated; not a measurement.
{"formula": "AgBiZnF6", "space_group": "P-31c", "property": "refractive index and optical absorption", "method": {"name": "r²SCAN with spin–orbit coupling, by independent particles, with the shift that would give HSE06's gap without the coupling, and without excitons, local fields or phonons", "program": "dft", "known_error": "In our tests it missed 15 measured gaps of compounds of Tl, Pb or Bi by 0.4 eV on average, mostly too low, and eight refractive indices were 4% too high."}, "notes": ["Each transition is smeared by 0.1 eV, which limits how well an onset is placed.", "The remaining notes are on the crystal's structure and ground state.", "r²SCAN puts Cu's and Ag's filled d levels too high, so such a compound's gap is typically 1 to 2 eV too narrow, and can close.", "With spin–orbit coupling a gap in r²SCAN is usually too narrow, so it needn't be nearer the real one than the gap without."], "values": {"refractive_index_at_long_wavelengths": 1.68, "electronic_permittivity": 2.81, "refractive_index_at_589_nm": 1.71, "refractive_index_at_589_nm_by_polarisation": {"across c": 1.73, "along c": 1.66}, "birefringence_at_long_wavelengths": 0.064, "birefringence_at_589_nm": 0.066, "abbe_number": 32, "onset_of_direct_absorption_at_1_per_μm_eV": 4.36, "onset_above_band_gap_eV": 0.23, "onset_of_direct_absorption_at_10_per_μm_eV": 4.56, "direct_absorption_at_589_nm_per_μm": 0, "efficiency_of_an_ideal_solar_cell_0.5_μm_thick_by_direct_absorption_percent": 0.0}, "structure": {"cell": {"a": 5.835, "c": 9.334}, "sites": [["Ag", "2b", 0, 0, 0], ["Bi", "2c", "1/3", "2/3", 0.25], ["Zn", "2d", "2/3", "1/3", 0.25], ["F", "12i", 0.0307, 0.3795, 0.6336]], "relaxed_in": "r²SCAN", "starting_structure": "a calculated one from the Alexandria database"}, "ground_state": {"method": "r²SCAN", "program": "dft", "energy_above_hull_meV_per_atom": 95, "magnetic_order": "none"}, "notes_on_the_results": {"notes": ["Every transition is moved up by 1.43 eV, which without the coupling would make the least direct gap 4.62 eV, as in HSE06. The coupling narrows r²SCAN's least direct gap by 0.46 eV, to 2.73 eV, which the shift makes 4.16 eV. It narrows r²SCAN's band gap by 0.46 eV, and the same change turns the 4.59 eV in HSE06 into 4.13 eV.", "Some polarisation reaches 1 per μm at 4.31 eV, and at 4.39 eV all of them do, a spread of 0.08 eV. By axis, it is first reached at 4.39 eV across c and 4.31 eV along c.", "Up to 11 eV, the mean ε₂, smoothed, has 5 peaks, of which the lowest in energy and the most prominent are 1.3 at 4.7 eV, 3.5 at 6.2 eV, 2.6 at 8.1 eV and 2.2 at 9.4 eV.", "Without the coupling, by the same functional and shift, absorption would reach 1 per μm at 5.02 eV, which is 0.43 eV above its band gap of 4.59 eV; the spread between polarisations would be 0.20 eV; the index at 589 nm would be 1.68; the Abbe number would be 40.4; a film's efficiency would be 0.0%."]}, "run_times": {"this_property": ["r²SCAN single point (18 atoms, 48 k-points): 13 s on 4 vCPUs (AMD EPYC).", "HSE06 single point (18 atoms, 32 k-points): 17 s on 16 vCPUs (AMD EPYC).", "r²SCAN+SOC single point with band energies (18 atoms, 48 k-points, with a search for the band edges over many further k-points): 12 s on 16 vCPUs (AMD EPYC).", "r²SCAN+SOC single point with independent-particle optics (18 atoms, 48 k-points, 3,072-point k-mesh for the optics, 116 empty bands): 30 min on 32 vCPUs (AMD EPYC).", "r²SCAN single point with independent-particle optics (18 atoms, 48 k-points, 3,072-point k-mesh for the optics, 58 empty bands): 2.8 min on 16 vCPUs (AMD EPYC).", "r²SCAN single point with independent-particle optics (18 atoms, 75 k-points, 58 empty bands): 11 min on 4 vCPUs (AMD EPYC).", "Together these used 18 vCPU-hours."]}}